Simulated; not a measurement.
{"step": "Ir(C2H4)2(acac)* → Ir(CH3C(O)CC(CH3)O)(C2H4)2* + H*", "covered_by": "O*, 12 in the cell, or 7.4 a nm²", "abbreviations": {"acac": "acetylacetonate, C5H7O2"}, "face": "Ir(111)", "about": "Part of a network of reactions for the thermal atomic layer deposition of Ir on itself. The slab was cut from the crystal at rev-vdW-DF2's lattice (a = 3.859 Å), and is 11.1 Å thick, with its lowest 67% of atoms held. In rev-vdW-DF2's tests of this slab with Cl, CO and an adatom, a finer k-mesh than the energies' moved an energy of adsorption by up to 0.02 eV (1.0%), a wider cell (where the site was the same) by 0.05 eV (2.3%), and more held layers by 0.06 eV (2.9%), where the percentages are of those energies' mean size.", "method": "Plane-wave PAW DFT in our DFT code. rev-vdW-DF2 made the structures and vibrations, from starts that learned potentials proposed, and r²SCAN+rVV10, optB88-vdW and RPBE are single points on those structures. optB88-vdW is close kin to rev-vdW-DF2, so their agreement shows little. RPBE has no dispersion, so it binds large fragments too weakly, to the slab and to each other. A star marks what is adsorbed. Energies are electronic, with no zero-point energy unless they say so. PET-MAD ran with D3 dispersion. The slab is Ir150, with its lowest 100 atoms held, in a cell of 1.61 nm² by 30 Å, with a dipole correction. Its k-mesh is 2×2 shifted for structures and 3×3 shifted for energies, which are extrapolated from a Gaussian smearing of 0.2 eV. Each energy had a search for lower electronic states. rev-vdW-DF2's also tested for a magnet, and the other methods have spin only where it found one. In a bond or a structure the slab's atoms are marked (s) and the layer's (l), and z is from the slab's highest atom under the layer alone. Atoms count as bonded within 1.22 times the sum of their covalent radii plus 0.1 Å, and hollows of different stacking aren't told apart. Wavenumbers are with the slab held still, so by the reduced mass the stretch of a bond to one of its atoms is too low, by up to about half where that atom is much the lighter. The layer is held still too, so the stretch of a heavy atom's bond to one of its light atoms can be several times too low. The layer's copies are spectators, and whatever the equation names is added to them. Every structure has that same count, which stay whole on the slab but are arranged anew, and its energy is taken against the layer alone, as its own search arranged it, which needn't be the lowest way. What is added can squeeze the spectators into the rest of a small cell, which can cost more than on a wide face at this coverage. Only a metal atom that is added, bare or in a complex, may bond to spectators, and not if one of its ligands is their like. Any other bond to one counts as another species, and so as another step. Whether such a layer would form, or last at a process's temperature, isn't tested here. Each reactant and product is at its lowest found, in a cell of its own with the whole layer. But Ir(C2H4)2(acac)* was sought by landing the free molecule, so a lower form may lie behind a barrier. A path may pass through such a form, and the values still count from the given one.", "the_layer_alone_in_rev-vdW-DF2": {"copies_by_their_bonds": {"O to 3 Ir": 12}}, "search": "The learned potential PET-MAD began 18 scans and 40 guesses with the bonds half made, tried tops in 64 further arrangements of the spectators, and refined the lowest. DFT tried 3 of its lowest paths, and a lower one may exist. Moves between sites, of the spectators too, are taken to be faster than the step.", "known_errors": ["Against 15 barriers of small molecules on Ru, Rh, Ir and NiAl, derived from measurements (three are those of functionals that match molecular beams, one of them RPBE), the mean absolute error was 0.41 eV (46% of the mean size) in rev-vdW-DF2, 0.50 (55%) in r²SCAN+rVV10, 0.35 (39%) in optB88-vdW and 0.16 (18%) in RPBE. On average rev-vdW-DF2 put the 7 from the gas 0.56 eV (77%) too low, the 5 splittings on the surface 0.29 eV (31%) too low and the 3 recombinations 0.28 eV (22%) too high. In rev-vdW-DF2, 29 differences between them of over 0.2 eV (0.87 on average) were 58% off, and 86% had the right sign. So rev-vdW-DF2 missed our pass mark (0.2 eV and 25%, with differences under 50% off and 85% right in sign). RPBE met it. Trends between faces are barely tested. No measured case had a halogen, a precursor or a large ligand, or was on Mo or a silicide.", "In all 26 whole reactions that were checked against tabulated enthalpies (of metal halides, carbonyls and RuO₄), all four methods put the way from the gaseous precursor to the film too far uphill, by a mean 1.6 to 1.9 eV a molecule (47% to 57% of the mean size). Their spread doesn't show this error, and how it's shared among the steps is unknown.", "That check is of clean faces. Among spectators only two values were checked, water's binding among O on Ru and CO's barrier to burning among O on Rh (with 0.44 of a layer, against the measured 0.5), and the mean absolute error was 0.18 eV (20% of the mean size) in rev-vdW-DF2, 0.33 (37%) in r²SCAN+rVV10, 0.18 (21%) in optB88-vdW and 0.27 (30%) in RPBE. These are too few for a pass.", "A lower arrangement may exist. A fragment that is no step's reactant has seldom had such a start.", "Of 161 random states and tops on covered faces, a search twice as long from another seed found one lower by over 0.1 eV for 29 (18%), by 1.12 eV at most, and only a higher one for 25. It found one for 1 of the 2 that had none.", "In 14 random cases with no spin in the narrower cells, VASP's r²SCAN+rVV10 gave the saddles' heights over their two ends within 0.008 eV of this program's on average (1.0% of their mean size), and 0.04 eV at worst."], "outcome": "The top is a saddle that was converged on DFT's forces, with a negative curvature along its mode. DFT relaxations from its two sides gave the structures before and after it. Those could stop at 0.05 eV/Å, so either may be a shelf and no true minimum.", "top_above_the_reactants_eV": {"covered": {"rev-vdW-DF2": 1.42, "r²SCAN+rVV10": 1.48, "optB88-vdW": 1.47, "RPBE": 1.4, "range": "0.08 eV, 6% of their mean size (0.06 eV without RPBE)"}, "clean": {"rev-vdW-DF2": 0.67, "r²SCAN+rVV10": 0.67, "optB88-vdW": 0.78, "RPBE": 0.61}}, "top_above_the_free_molecule_eV": {"covered": {"rev-vdW-DF2": -0.22, "r²SCAN+rVV10": -0.81, "optB88-vdW": -0.2, "RPBE": 3.06, "range": "3.87 eV, 361% of their mean size (0.61 eV without RPBE)", "signs": "differ, but only by RPBE's"}, "clean": {"rev-vdW-DF2": -1.81, "r²SCAN+rVV10": -2.38, "optB88-vdW": -1.7, "RPBE": 0.94}}, "rise_of_the_top_from_the_clean_face_eV": {"rev-vdW-DF2": 1.6, "r²SCAN+rVV10": 1.57, "optB88-vdW": 1.5, "RPBE": 2.12, "range": "0.62 eV, 37% of their mean size (0.10 eV without RPBE)", "signs": "agree"}, "entrance": "PET-MAD pressed the molecule through the layer onto the slab and lifted it off in several ways, and DFT relaxed only the highest point of the lowest one or two, with the height of its centre held and springs that keep its bonds from stretching far, which can raise it. A point whose layer then moved by over 0.8 Å is passed over, so the easiest way in may be lower. It lay 2.5 Å from the slab, and at -1.01 eV against the free molecule in rev-vdW-DF2. So no clear barrier over the gas was seen, but the potential may hide one further in.", "rates": {"about": "By transition-state theory, at kT/h over the highest in free energy of the top and the two sides, with no tunnelling, diffusion or count of equivalent paths. Where two fragments meet, a constant is per site, and is to be multiplied by both coverages. The adsorbate's atoms vibrate harmonically on a rigid slab, with imaginary modes and those under 50 cm⁻¹ raised to that, which understates the entropy of what is loosely bound. They leave out the layer's own vibrations and the entropy of its arrangements. The products apart have no energy here, so no rise to them is counted.", "°C": [200, 300, 400], "forward": {"rev-vdW-DF2_zero_point_change_to_the_top_eV": -0.2, "rev-vdW-DF2_prefactor_over_the_top_at_300_°C_per_s": "5.0e+13", "log10_rate_constant_per_s": {"rev-vdW-DF2": [0.6, 3.0, 4.7], "r²SCAN+rVV10": [0.0, 2.5, 4.2], "optB88-vdW": [0.1, 2.6, 4.3], "RPBE": [0.9, 3.2, 4.9], "range": [0.9, 0.7, 0.7], "range_without_RPBE": [0.6, 0.5, 0.5]}}, "from_the_gas": {"about": "Of an ideal gas that is trapped at every collision, and then either leaves or takes this step, on 15 sites a nm². It assumes a free way to where the path begins, which may be a ready hole in the layer, so the real chance may be orders of magnitude lower.", "collisions_per_site_and_s_at_10_Pa": [4300.0, 3900.0, 3600.0], "log10_chance_per_collision_if_the_way_in_is_free": {"rev-vdW-DF2": [-4.0, -4.5, -4.8], "r²SCAN+rVV10": [0.0, -0.1, -0.5], "optB88-vdW": [-4.1, -4.6, -4.9], "RPBE": [-38.9, -33.3, -29.4], "range": [38.9, 33.2, 28.9], "range_without_RPBE": [4.1, 4.5, 4.4]}}}, "in_rev-vdW-DF2": {"apart": {"Ir(C2H4)2(acac)*": "Ir to 2 Ir; C to 1 Ir (×2); O to 1 Ir"}, "along_the_path": {"before": {"eV_against_the_top_on_the_structures_mesh": -1.45, "parting_C20–H21_Å": 1.1, "bonded": "Ir to 2 Ir; C to 1 Ir (×2); O to 1 Ir"}, "top": {"eV_against_the_top_on_the_structures_mesh": 0.0, "parting_C20–H21_Å": 1.89, "bonded": "Ir to 3 Ir; C to 1 Ir (×2); O to 1 Ir; H to 1 Ir"}, "after": {"eV_against_the_top_on_the_structures_mesh": -0.51, "parting_C20–H21_Å": 2.92, "bonded": "Ir to 3 Ir; C to 1 Ir; O to 1 Ir; C to 2 Ir; H to 2 Ir"}}, "at_the_top": {"bonds_to_the_slab_Å": {"Ir1–Ir(s)": [2.81, 2.81, 3.08], "C18–Ir(s)": [2.16], "O19–Ir(s)": [2.06], "C20–Ir(s)": [1.95], "H21–Ir(s)": [1.63]}, "own_bonds_Å": {"Ir1–C2": 2.15, "Ir1–C5": 2.15, "C2–C5": 1.42, "Ir1–C8": 2.19, "Ir1–C11": 2.15, "C8–C11": 1.4, "C14–C18": 1.51, "Ir1–O19": 2.16, "C18–O19": 1.46, "C18–C20": 1.5, "C20–C22": 1.46, "C22–C23": 1.49, "Ir1–O27": 2.26, "C22–O27": 1.26}, "bader_charge_e": 0.21, "bader_charges_e": {"Ir1": 0.71, "C2": -0.09, "C5": -0.06, "C8": -0.06, "C11": -0.07, "C14": 0.02, "C18": 0.33, "O19": -0.9, "C20": -0.18, "C22": 0.83, "C23": -0.0, "O27": -1.04}, "work_function_eV": {"the_layer_alone": 6.26, "with_it": 4.91}, "wavenumbers_cm-1": "511i 45 67 70 98 100 122 149 154 170 176 188 191 208 233 239 252 267 281 329 362 383 393 446 467 485 494 529 553 584 653 727 737 746 749 807 811 851 913 924 936 963 967 991 998 1012 1013 1021 1058 1146 1176 1179 1203 1246 1251 1331 1349 1385 1400 1416 1420 1423 1427 1471 1475 1499 1771 2911 2939 2990 2993 3024 3025 3028 3030 3033 3055 3102 3103 3126 3128", "to_the_nearest_spectators_Å": ["H25–O(l) 2.29", "H21–O(l) 2.34", "H12–O(l) 2.38"], "structure_Å": "Ir1 0.00 0.00 2.47; C2 -0.19 -1.09 4.31; H3 0.46 -0.70 5.09; H4 -1.25 -1.16 4.58; C5 0.33 -1.95 3.31; H6 -0.35 -2.64 2.80; H7 1.38 -2.24 3.30; C8 2.06 0.36 3.11; H9 2.36 -0.43 3.80; H10 2.76 0.52 2.29; C11 1.23 1.40 3.53; H12 1.22 2.36 2.99; H13 0.84 1.44 4.55; C14 -3.94 -1.00 3.06; H15 -4.98 -0.64 3.04; H16 -3.96 -2.10 3.00; H17 -3.48 -0.70 4.01; C18 -3.17 -0.43 1.89; O19 -1.82 -0.98 1.85; C20 -3.01 1.06 1.79; H21 -4.73 1.78 1.52; C22 -2.51 1.82 2.92; C23 -3.19 3.02 3.49; H24 -4.20 2.74 3.84; H25 -3.34 3.78 2.71; H26 -2.60 3.44 4.31; O27 -1.44 1.43 3.46; Ir(s) -1.32 -0.94 -0.15; Ir(s) 1.30 -0.80 0.10; Ir(s) -0.01 1.40 0.04; Ir(s) -4.00 -0.86 -0.06; Ir(s) -2.72 1.55 -0.07; Ir(s) -5.36 1.53 0.03; O(l) -4.11 5.36 1.24; O(l) -6.78 0.68 1.23; O(l) 2.72 2.97 1.26"}}, "notes": ["The two faces' tops are bound in unlike ways, so their difference includes a change of path.", "In RPBE the reactant lies above the free molecule at this structure, so barriers and rates from that state mean little there."], "doubts": ["Some of these results are doubtful; see the notes after them."], "notes_on_the_results": {"doubts": ["On PET-MAD 23 of 112 starts of Ir(C2H4)2(acac)* on the clean face broke up, so it may split as it lands. Its state is only the lowest that stayed whole."]}, "run_times": ["a search for a fragment's layers with the learned potential PET-MAD (179 atoms): 2,130 s on 16 vCPUs (AMD EPYC).", "anneals by molecular dynamics, and relaxations with a learned potential, and not DFT (162 atoms): 146 s on one shared H100.", "relaxations with a learned potential, and not DFT (162 atoms): 1 s on one shared H100.", "rev-vdW-DF2 relaxation of a slab in our DFT code, 4 runs (162 atoms): 179 to 242 s each on 16 vCPUs (AMD EPYC).", "a run of our DFT code that needed more memory, 3 runs (162 to 189 atoms): 199 to 560 s each on 16 vCPUs (AMD EPYC, Intel Xeon).", "rev-vdW-DF2 single point on a slab in our DFT code, with a search for lower electronic states, 3 runs (162 to 189 atoms): 765 to 1,369 s each on 32 vCPUs (AMD EPYC, Intel Xeon).", "a search for a fragment's poses with the learned potential PET-MAD (177 atoms): 3,212 s on 16 vCPUs (AMD EPYC).", "a search for a step's saddles with the learned potential PET-MAD, 2 runs (177 to 189 atoms): 1,597 to 2,283 s each on 16 vCPUs (AMD EPYC).", "a search for a fragment's poses among spectators with the learned potential PET-MAD (189 atoms): 2,689 s on 16 vCPUs (Intel Xeon).", "rev-vdW-DF2 search for a saddle and its ends in our DFT code, with the learned potential PET-MAD choosing the steps (189 atoms): 3,369 s on 16 vCPUs (AMD EPYC).", "r²SCAN+rVV10 single point on a slab in our DFT code, with a search for lower electronic states, 2 runs (162 to 189 atoms): 582 to 854 s each on 16 vCPUs (AMD EPYC).", "optB88-vdW single point on a slab in our DFT code, with a search for lower electronic states, 2 runs (162 to 189 atoms): 307 to 315 s each on 16 vCPUs (AMD EPYC).", "RPBE single point on a slab in our DFT code, with a search for lower electronic states, 2 runs (162 to 189 atoms): 204 to 235 s each on 16 vCPUs (AMD EPYC, Intel Xeon).", "rev-vdW-DF2 single point on a slab in our DFT code, with a search for lower electronic states (162 atoms): 308 s on 16 vCPUs (Intel Xeon).", "rev-vdW-DF2 force constants of an adsorbate by finite differences in our DFT code, 5 runs (189 atoms): 1,718 to 4,231 s each on 16 vCPUs (AMD EPYC, Intel Xeon)."]}